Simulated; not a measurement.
{"formula": "Ni2B", "space_group": "Fddd", "property": "plasma frequency and Fermi velocity", "method": {"name": "r²SCAN", "program": "The DFT code and BoltzTraP2 26.3.1", "known_error": "In our tests on 28 metals, its plasma frequencies missed the measured ones by 13% in the median and were mostly too high, most of all in the magnets Fe and FeSn, at 1.7 and 2.6 times the measured."}, "notes": ["BoltzTraP2 interpolated the bands from 903 irreducible k-points. The sums over the Fermi surface are at 300 K, without spin–orbit coupling. The plasma frequency is Drude's, unscreened. All electrons are taken to have one mean free path λ, which isn't calculated. Correlations that make electrons heavier are left out."], "values": {"plasma_frequency_eV": 3.68, "rms_fermi_velocity_1e5_m_per_s": 2.67, "resistivity_times_mean_free_path_1e-16_ohm_m2": 10.4, "lowest_plasma_frequency_eV": 2.82, "highest_plasma_frequency_eV": 4.13, "resistivity_times_mean_free_path_along_best_axis_1e-16_ohm_m2": 8.77, "resistivity_times_mean_free_path_along_worst_axis_1e-16_ohm_m2": 16.5}, "structure": {"origin_choice": 2, "cell": {"a": 4.061, "b": 7.22, "c": 13.979}, "sites": [["Ni", "16f", 0.125, 0.2893, 0.125], ["Ni", "16g", 0.125, 0.125, 0.541], ["B", "16g", 0.125, 0.125, 0.0009]], "relaxed_in": "r²SCAN", "starting_structure": "a calculated one from the Alexandria database"}, "ground_state": {"method": "r²SCAN", "program": "dft", "energy_above_hull_meV_per_atom": 24, "magnetic_order": "none"}, "notes_on_the_results": {"notes": ["The plasma frequency is 4.13 eV along b, 3.94 along a and 2.82 along c, with a root mean square of 3.68. On their own k-mesh, these sums have 0.62 states per eV and atom at the Fermi level.", "The resistivity times λ is 8.77 × 10⁻¹⁶ Ω m² along a, 8.83 along b and 16.5 along c, with a harmonic mean of 10.4.", "The remaining notes are on the crystal's structure and ground state.", "The crystal lies 24 meV per atom above another structure of this formula, a measured one (COD 1511265) in space group I4/mcm."]}, "run_times": {"this_property": ["r²SCAN single point with band energies, 5 runs (12 atoms, 480 k-points): from 9 s (bands at 147 k-points) to 21 s (bands at 903 k-points) on 16 vCPUs (AMD EPYC), summing to 76 s.", "BoltzTraP2, band interpolation and Boltzmann transport, 3 runs (12 atoms, 7 bands): from 5 s (147 irreducible k-points) to 8 s (903 irreducible k-points) on 4 vCPUs (AMD EPYC), summing to 18 s.", "Together these used 21 vCPU-minutes."]}}